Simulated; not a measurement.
{"formula": "Y2Cr2Si2C", "space_group": "C2/m", "property": "surface energy and work function", "of": {"face": "(1 0 0)", "terminations": ["half a plane of Y, with C at 0.59 Å beneath it as cut", "half a plane of Y, with Si at 0.61 Å beneath it as cut"]}, "method": {"name": "r²SCAN on a slab", "program": "dft", "known_error": "In our r²SCAN tests on four faces of Fe and Ni, work functions were 0.25 to 1.0 eV too low, and Fe's mean surface energy matched measurement; other magnets' are untested."}, "notes": ["The slab was started in the crystal's magnetic order, and no other was tried at the face.", "The surface stress is rough: in our test on one face of a metal, it went from 0.8 to 1.9 N/m with the mesh and the thickness.", "The moments are sizes, for each element's outermost atoms, however deep those lie. Each is within a sphere whose radius is about 0.4 of its atom's shortest bond, so a change in that bond at the face changes the value by that alone.", "The cut leaves half of one plane on each side, and a face that ends in a whole plane can have very different values.", "The cut breaks 20.2 Y–Cr (3.17 to 3.27 Å), 16.6 Y–Si (3.01 to 3.06 Å), 3.7 Cr–C (1.90 Å), 3.7 Si–Si (2.49 Å), 3.7 Y–C (2.60 Å) and 1.8 Y–Y (3.43 Å) bonds per nm², for the two new faces together.", "The slab's two sides differ, so its energy and stress are their means, and any pair of numbers is in the order of the terminations.", "The slab is bare and stoichiometric. A learned potential (PET-OMat) chose its cut and starting positions, from which r²SCAN relaxed it, with its middle held. A reconstruction may have been missed, and no other thickness was tried.", "The remaining notes are on the crystal's structure and ground state.", "r²SCAN can give a metal moments that are too large, or that the real one lacks, and can choose the wrong order."], "structure": {"cell": {"a": 10.726, "b": 3.901, "c": 6.968, "beta": 126.7}, "sites": [["Y", "4i", 0.4315, 0, 0.7061], ["Cr", "4i", 0.2038, 0, 0.0814], ["Si", "4i", 0.1394, 0, 0.6763], ["C", "2a", 0, 0, 0]], "relaxed_in": "r²SCAN", "starting_structure": "a calculated one from the Open Quantum Materials Database", "slab": {"atoms": 84, "thickness_A": 12.9, "surface_cell": {"a": 7.8, "b": 13.94, "gamma": 90.0}}}, "values": {"mean_surface_energy_J_per_m2": 2.01, "work_function_eV": [3.01, 3.49], "mean_tensile_surface_stress_averaged_over_directions_N_per_m": 0.4, "outer_atoms_move_out_from_slab_middle_A": [{"Y": -0.16}, {"Y": -0.13}], "moment_within_spheres_of_topmost_atoms_μB": [{"Cr": {"least": 1.25, "greatest": 1.68}}, {"Cr": 3.24}], "their_moment_within_spheres_in_the_crystal_μB": [{"Cr": 1.94}, {"Cr": 1.94}]}, "ground_state": {"method": "r²SCAN", "program": "dft", "energy_above_hull_meV_per_atom": 0, "magnetic_order": "antiferromagnetic"}, "notes_on_the_results": {"notes": ["Another cut of this face gives 1.99 J/m², as the mean of its two sides."]}, "run_times": {"this_property": ["The learned potential PET-OMat, first guess at the structure, which DFT may not use (14 atoms): 17 s on 4 vCPUs (Intel Xeon).", "The learned potential PET-OMat, screening and relaxations of candidate slabs, 3 runs (at most 96 atoms): from 27 s (1 face) to 2.1 min (14 faces) on 16 vCPUs, summing to 3.6 min.", "r²SCAN relaxation in a fixed cell, 5 runs (spin-polarised, cell with vacuum): from 47 s (28 atoms, 40 k-points, 5 steps) to 6.1 min (84 atoms, 15 k-points, 7 steps) on 16 vCPUs (AMD EPYC), summing to 13 min.", "r²SCAN single point, 10 runs (spin-polarised): from 43 s (14 atoms, 1,372 k-points) to 3.3 min (84 atoms, 28 k-points, cell with vacuum) on 16 vCPUs, summing to 15 min.", "Together these used 8.6 vCPU-hours.", "These runs were for 5 cuts of its faces together."]}}